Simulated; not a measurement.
{"material": "LaPd₅ on Cd₂SeTe(110)", "family": "metallic compounds on III–V and II–VI semiconductors", "design": {"semiconductor": "Cd2SeTe", "face": "(110)", "contact": "LaPd5"}, "name": "LaPd₅ on Cd₂SeTe(110)", "semiconductor": "Cd2SeTe", "semiconductor_face": "(110)", "contact": "LaPd5", "contact_structure": "relaxed from COD 1522597", "contact_space_group": "P6/mmm", "spin": "none, so any magnetic order is left out", "terminating_element": null, "segregated_element": null, "method": "Periodic cells of alternating semiconductor and contact, each with two interfaces and its own orientation of the contact, which takes the strain. The learned potential PET-MAD chose each cell's endings and arrangement. Our DFT code then relaxed all but the semiconductor's middle in r²SCAN (PAW, 480 eV). A barrier joins r²SCAN's Fermi level to the bulk's HSE06 band edges through the electrostatic potential in that middle, with spin–orbit coupling in the valence edge. It and the interface energy are means of the cell's two interfaces. The interface energy is against the bulk semiconductor and the strained contact, whose strain energy is the learned potential's, at the chemical potentials given, which are in the middle of any range that is left free, and against the pure element for any added atoms. That with no reservoir has each cell at the potentials that favour it least, of those that the two crystals allow with the difference between the two mixed elements held as given. A relaxation has settled once its forces are under 0.12 eV/Å and the next step promises under 0.03 eV, or once they are under 0.35 eV/Å and two steps have gained under 0.03 eV.", "check_against_measurements": {"summary": "This method failed its comparison with measurements on such contacts. Against 47 published barriers of cleanly laid contacts on III–V crystals, nearly all pure metals and two on an antimony-covered face, it was 0.30 eV off (root mean square), and 0.19 eV too low on average. The difference between two contacts on one crystal was 0.22 eV off, which is worse than the 0.17 eV of predicting none, though the difference between two semiconductors under one metal did beat that. These compounds, the ordered alloys and interface energies are unchecked. So these values are this method's, and aren't known to be a real contact's.", "properties": {}}, "notes": ["every interface is clean and at 0 K; the search lets the outer 3 to 4 Å of each crystal mix, which for a reactive metal can take up most or all of the contact, as that may be only 11 Å thick", "the search is short and can miss the lowest arrangement, and the barriers have no image lowering or band bending", "the k-mesh is shifted to leave out the zone's centre, so states at a band's very edge aren't sampled; a negative barrier means that the Fermi level lies in the band, and its size is rough", "VASP supplied the band edges' small steps from the k-mesh to the true extrema, and the spin–orbit shift", "the two mixed elements' chemical potentials differ as the energies of formation of CdSe and CdTe do, or as nearly as the contact allows", "Cd₂SeTe is an ordered crystal, which stands for the alloy with equal parts", "a parent compound's calculated gap is 0.2 to 0.4 eV too narrow, so this crystal's is probably narrower than the real alloy's", "the comparison with measurements above has no II–VI crystal; in a separate one, electron barriers on ZnS, ZnTe and CdTe were nearly 0.4 eV too low"], "caution": "Some of these results are doubtful; see the notes after them.", "electron_barrier_eV": -0.28, "hole_barrier_eV": 1.38, "hse06_band_gap_eV": 1.1, "interface_energy_J_per_m2": -0.12, "interface_energy_with_no_reservoir_J_per_m2": 0.56, "values_are": "means over the cells", "cells_without_a_result": 0, "barrier_standard_error_eV": 0.1, "barrier_standard_error_is": "from the 0.14 eV by which such a contact's cells usually scatter", "chemical_potentials_against_the_elements_eV": {"Cd": -0.55, "Se": -0.95, "Te": -0.55, "La": -1.82, "Pd": -0.36}, "cells": [{"contact_face": "(0001)", "contact_strains_percent": [-2.7, -5.3], "area_angstrom2": 113.9, "formula": "Cd51La23Pd85Se25Te28", "electron_barrier_eV": -0.32, "hole_barrier_eV": 1.42, "interface_energy_J_per_m2": -0.28, "rough_electron_barriers_at_the_semiconductors_upper_and_lower_faces_from_the_field_in_its_middle_eV": [-0.41, -0.23], "k_mesh": [4, 2, 1], "largest_force_eV_per_angstrom": 0.034, "relaxation_settled": true, "thickest_mixed_layer_angstrom": 2.0, "contact_atoms": 108, "contact_atoms_over_3.6_angstrom_from_the_semiconductors": 77, "structure_from_the_learned_potential": {"lattice_angstrom": [[-9.002, 0.0, 0.0], [-4.501, -12.648, 0.0], [0.092, 1.216, 46.016]], "species": ["Pd", "Pd", "Pd", "Pd", "Pd", "Pd", "Pd", "Pd", "Pd", "Pd", "Pd", "Pd", "Pd", "Pd", "La", "La", "La", "La", "La", "Pd", "Pd", "Pd", "Pd", "Pd", "Pd", "Pd", "Pd", "Pd", "Pd", "Te", "Pd", "Cd", "Te", "Te", "Cd", "Cd", "Te", "Cd", "Cd", "La", "La", "Cd", "Se", "Se", "Se", "Cd", "Se", "Te", "Te", "Te", "Cd", "Cd", "Te", "Cd", "Cd", "Se", "Cd", "Se", "Cd", "Se", "Cd", "Se", "Cd", "Cd", "Te", "Cd", "Te", "Cd", "Te", "Cd", "Te", "Se", "Cd", "Se", "Cd", "Se", "Cd", "Se", "Cd", "Cd", "Te", "Cd", "Te", "Cd", "Te", "Cd", "Te", "Se", "Cd", "Se", "Cd", "Se", "Cd", "Se", "Cd", "Cd", "Te", "Cd", "Te", "Cd", "Te", "Cd", "Te", "Se", "Cd", "Se", "Cd", "Se", "Cd", "Se", "Cd", "Cd", "Cd", "Cd", "Te", "Cd", "Te", "Te", "Te", "Cd", "Se", "Se", "Cd", "Se", "Cd", "Cd", "Se", "La", "Cd", "Cd", "Te", "Cd", "Cd", "Te", "Te", "Te", "Se", "Pd", "Pd", "Pd", "Pd", "Pd", "Pd", "Pd", "Pd", "Pd", "Pd", "La", "La", "La", "La", "La", "Pd", "Pd", "Pd", "Pd", "Pd", "Pd", "Pd", "Pd", "Pd", "Pd", "Pd", "Pd", "Pd", "Pd", "Pd", "Pd", "Pd", "Pd", "Pd", "Pd", "Pd", "Pd", "Pd", "Pd", "Pd", "La", "La", "La", "La", "La", "Pd", "Pd", "Pd", "Pd", "Pd", "Pd", "Pd", "Pd", "Pd", "Pd", "Pd", "Pd", "Pd", "Pd", "Pd", "Pd", "Pd", "Pd", "Pd", "Pd", "Pd", "Pd", "Pd", "Pd", "Pd", "La", "La", "La", "La", "La"], "cartesian_positions_angstrom": [[-6.668, -3.913, -18.464], [-9.031, -5.105, -18.408], [-4.179, -2.914, -18.431], [-2.082, -1.27, -18.463], [-6.746, -9.09, -18.377], [-11.371, -11.794, -18.409], [-4.63, -5.519, -18.372], [-8.807, -2.417, -18.436], [-9.107, -10.343, -18.341], [-4.53, -0.316, -18.391], [-11.236, -6.507, -18.281], [-4.716, -10.789, -18.337], [-4.315, -8.12, -18.286], [-8.944, -7.725, -18.264], [-6.825, -11.631, -16.798], [-11.224, -9.226, -16.658], [-6.719, -1.416, -16.707], [-6.73, -6.566, -16.527], [-2.2, -4.011, -16.484], [-5.225, -3.983, -16.143], [-8.205, -3.898, -16.135], [-5.212, -9.131, -15.9], [-0.746, -1.43, -15.994], [-8.25, -9.042, -15.88], [-9.702, -6.556, -15.856], [-3.738, -6.654, -15.868], [-3.654, -1.504, -15.966], [-9.726, -11.731, -15.817], [-12.768, -11.684, -15.736], [-6.731, -10.068, -13.91], [-6.686, -3.414, -13.871], [-2.183, -0.43, -13.89], [-4.336, -4.926, -13.834], [-9.084, -4.854, -13.813], [-9.708, -8.238, -13.692], [-3.81, -8.305, -13.684], [-11.191, -11.019, -13.672], [-8.276, -1.145, -13.704], [-5.107, -1.136, -13.691], [-6.726, -6.102, -11.971], [-2.27, -3.259, -11.869], [-6.758, -2.63, -11.307], [-8.892, -7.96, -11.133], [-4.593, -7.987, -11.117], [-9.158, -1.396, -11.107], [-6.757, -9.596, -11.055], [-4.368, -1.409, -11.06], [-11.254, -10.806, -9.354], [-6.746, -4.696, -9.115], [-2.243, -4.737, -9.076], [-9.048, -6.484, -8.868], [-4.431, -6.482, -8.869], [-6.75, -11.18, -8.846], [-13.296, -12.574, -8.835], [-9.209, -12.56, -8.809], [-9.032, -7.951, -6.703], [-11.259, -9.557, -6.878], [-4.478, -7.949, -6.703], [-6.754, -9.351, -6.726], [-4.516, -1.597, -6.749], [-6.754, -3.019, -6.681], [-8.991, -1.593, -6.757], [-2.251, -3.059, -6.75], [-9.002, -6.435, -4.5], [-11.252, -11.068, -4.5], [-4.501, -6.435, -4.5], [-6.751, -11.068, -4.5], [-4.501, -0.111, -4.5], [-6.751, -4.744, -4.5], [-9.002, -0.111, -4.5], [-2.25, -4.744, -4.5], [-9.002, -7.905, -2.25], [-11.252, -9.375, -2.25], [-4.501, -7.905, -2.25], [-6.751, -9.375, -2.25], [-4.501, -1.581, -2.25], [-6.751, -3.051, -2.25], [-9.002, -1.581, -2.25], [-2.25, -3.051, -2.25], [-9.002, -6.435, 0.0], [-11.252, -11.068, 0.0], [-4.501, -6.435, 0.0], [-6.751, -11.068, 0.0], [-4.501, -0.111, 0.0], [-6.751, -4.744, 0.0], [-9.002, -0.111, 0.0], [-2.25, -4.744, 0.0], [-9.002, -7.905, 2.25], [-11.252, -9.375, 2.25], [-4.501, -7.905, 2.25], [-6.751, -9.375, 2.25], [-4.501, -1.581, 2.25], [-6.751, -3.051, 2.25], [-9.002, -1.581, 2.25], [-2.25, -3.051, 2.25], [-9.002, -6.435, 4.5], [-11.252, -11.068, 4.5], [-4.501, -6.435, 4.5], [-6.751, -11.068, 4.5], [-4.501, -0.111, 4.5], [-6.751, -4.744, 4.5], [-9.002, -0.111, 4.5], [-2.25, -4.744, 4.5], [-9.001, -7.981, 6.733], [-11.249, -9.424, 6.737], [-4.511, -7.996, 6.683], [-6.764, -9.475, 6.801], [-4.504, -1.547, 6.795], [-6.773, -3.025, 6.724], [-9.004, -1.524, 6.777], [-2.235, -3.016, 6.711], [-4.442, -6.326, 8.698], [-8.987, -12.655, 8.981], [-8.987, -0.033, 8.99], [-6.822, -4.898, 8.87], [-9.099, -6.551, 8.946], [-2.205, -4.724, 8.966], [-11.253, -10.98, 9.098], [-6.728, -10.955, 9.242], [-6.744, -3.184, 11.008], [-8.968, -1.734, 11.06], [-4.536, -1.702, 11.074], [-6.558, -8.89, 11.176], [-4.41, -7.44, 11.167], [-2.248, -3.086, 11.241], [-11.575, -9.291, 11.319], [-9.118, -7.905, 11.373], [-8.874, -10.199, 13.577], [-4.615, -6.327, 13.624], [-8.734, -6.406, 13.636], [-11.938, -11.034, 13.557], [-8.582, -1.242, 13.615], [-4.573, -1.551, 13.698], [-2.162, -4.628, 13.713], [-6.711, -4.043, 13.76], [-6.699, -12.441, 13.808], [-6.51, -8.495, 14.087], [-8.139, -2.799, 15.826], [-8.234, -7.909, 15.905], [-5.192, -2.858, 15.928], [-3.767, -0.224, 15.953], [-5.045, -7.818, 15.98], [-9.665, -5.348, 15.967], [-3.618, -5.329, 15.974], [-0.631, -0.31, 15.962], [-9.637, -10.368, 16.136], [-12.536, -10.368, 16.044], [-11.17, -7.833, 16.472], [-2.154, -2.73, 16.464], [-6.666, -0.344, 16.553], [-6.525, -10.41, 16.637], [-6.661, -5.452, 16.668], [-9.191, -6.81, 18.323], [-4.123, -1.739, 18.312], [-9.15, -1.738, 18.294], [-8.569, -9.336, 18.417], [-4.082, -6.785, 18.357], [-8.606, -4.272, 18.336], [-4.674, -4.27, 18.366], [-9.197, -11.865, 18.419], [-4.643, -9.314, 18.404], [-2.134, -4.99, 18.386], [-6.64, -2.541, 18.392], [-2.138, 0.025, 18.4], [-13.075, -11.854, 18.395], [-6.629, -7.585, 18.453], [-11.123, -10.047, 18.466], [-12.643, -10.413, 20.739], [-8.16, -7.87, 20.74], [-3.635, -5.367, 20.727], [-8.151, -2.847, 20.703], [-3.642, -0.322, 20.712], [-9.624, -10.414, 20.757], [-5.114, -7.872, 20.751], [-9.628, -5.361, 20.711], [-5.121, -2.846, 20.717], [-0.624, -0.327, 20.692], [-6.634, -0.314, 20.682], [-6.635, -10.414, 20.738], [-11.133, -7.881, 20.695], [-6.636, -5.36, 20.72], [-2.135, -2.838, 20.611], [-4.886, -11.399, 22.964], [-9.36, -8.846, 23.034], [-4.859, -6.301, 23.052], [-9.425, -3.769, 23.004], [-4.87, -1.304, 22.994], [-11.148, -10.943, 23.008], [-6.64, -8.356, 23.031], [-2.12, -5.93, 23.022], [-6.626, -3.424, 23.008], [-2.124, -0.894, 22.97], [-8.423, -11.419, 23.002], [-3.916, -8.856, 23.029], [-8.398, -6.283, 23.031], [-3.816, -3.791, 23.009], [-8.357, -1.267, 22.964], [-12.682, -10.486, 25.284], [-8.18, -7.846, 25.333], [-3.599, -5.408, 25.329], [-8.135, -2.785, 25.251], [-3.583, -0.307, 25.26], [-9.663, -10.422, 25.304], [-5.117, -7.931, 25.339], [-9.644, -5.356, 25.33], [-5.079, -2.883, 25.265], [-0.614, -0.272, 25.215], [-6.579, -0.321, 25.272], [-6.682, -10.396, 25.225], [-11.156, -7.933, 25.352], [-6.634, -5.368, 25.409], [-2.098, -2.828, 25.417]]}, "structure_relaxed_in_r2scan": {"lattice_angstrom": [[-9.002, 0.0, 0.0], [-4.501, -12.648, 0.0], [0.087, 1.249, 46.035]], "species": ["Pd", "Pd", "Pd", "Pd", "Pd", "Pd", "Pd", "Pd", "Pd", "Pd", "Pd", "Pd", "Pd", "Pd", "La", "La", "La", "La", "La", "Pd", "Pd", "Pd", "Pd", "Pd", "Pd", "Pd", "Pd", "Pd", "Pd", "Te", "Pd", "Cd", "Te", "Te", "Cd", "Cd", "Te", "Cd", "Cd", "La", "La", "Cd", "Se", "Se", "Se", "Cd", "Se", "Te", "Te", "Te", "Cd", "Cd", "Te", "Cd", "Cd", "Se", "Cd", "Se", "Cd", "Se", "Cd", "Se", "Cd", "Cd", "Te", "Cd", "Te", "Cd", "Te", "Cd", "Te", "Se", "Cd", "Se", "Cd", "Se", "Cd", "Se", "Cd", "Cd", "Te", "Cd", "Te", "Cd", "Te", "Cd", "Te", "Se", "Cd", "Se", "Cd", "Se", "Cd", "Se", "Cd", "Cd", "Te", "Cd", "Te", "Cd", "Te", "Cd", "Te", "Se", "Cd", "Se", "Cd", "Se", "Cd", "Se", "Cd", "Cd", "Cd", "Cd", "Te", "Cd", "Te", "Te", "Te", "Cd", "Se", "Se", "Cd", "Se", "Cd", "Cd", "Se", "La", "Cd", "Cd", "Te", "Cd", "Cd", "Te", "Te", "Te", "Se", "Pd", "Pd", "Pd", "Pd", "Pd", "Pd", "Pd", "Pd", "Pd", "Pd", "La", "La", "La", "La", "La", "Pd", "Pd", "Pd", "Pd", "Pd", "Pd", "Pd", "Pd", "Pd", "Pd", "Pd", "Pd", "Pd", "Pd", "Pd", "Pd", "Pd", "Pd", "Pd", "Pd", "Pd", "Pd", "Pd", "Pd", "Pd", "La", "La", "La", "La", "La", "Pd", "Pd", "Pd", "Pd", "Pd", "Pd", "Pd", "Pd", "Pd", "Pd", "Pd", "Pd", "Pd", "Pd", "Pd", "Pd", "Pd", "Pd", "Pd", "Pd", "Pd", "Pd", "Pd", "Pd", "Pd", "La", "La", "La", "La", "La"], "cartesian_positions_angstrom": [[-6.668, -3.94, -18.48], [-9.019, -5.139, -18.45], [-4.189, -2.946, -18.449], [-2.086, -1.306, -18.486], [-6.737, -9.074, -18.415], [-11.371, -11.792, -18.418], [-4.636, -5.551, -18.412], [-8.802, -2.442, -18.476], [-9.076, -10.388, -18.391], [-4.534, -0.361, -18.429], [-11.24, -6.513, -18.256], [-4.741, -10.828, -18.366], [-4.282, -8.159, -18.346], [-8.987, -7.773, -18.316], [-6.832, -11.653, -16.836], [-11.21, -9.255, -16.685], [-6.71, -1.446, -16.721], [-6.735, -6.577, -16.576], [-2.193, -4.027, -16.522], [-5.196, -4.042, -16.169], [-8.208, -3.934, -16.177], [-5.236, -9.162, -15.974], [-0.743, -1.466, -16.028], [-8.212, -9.057, -15.952], [-9.668, -6.553, -15.889], [-3.772, -6.651, -15.904], [-3.652, -1.537, -15.986], [-9.74, -11.759, -15.897], [-12.805, -11.742, -15.745], [-6.73, -10.049, -13.922], [-6.672, -3.451, -13.889], [-2.16, -0.414, -13.936], [-4.34, -4.953, -13.832], [-9.057, -4.857, -13.823], [-9.655, -8.275, -13.751], [-3.841, -8.362, -13.75], [-11.172, -10.948, -13.717], [-8.257, -1.169, -13.732], [-5.099, -1.149, -13.702], [-6.727, -6.109, -11.953], [-2.28, -3.224, -11.901], [-6.762, -2.634, -11.346], [-8.9, -7.96, -11.13], [-4.584, -7.984, -11.117], [-9.158, -1.435, -11.036], [-6.751, -9.56, -11.048], [-4.381, -1.468, -10.956], [-11.257, -10.821, -9.323], [-6.751, -4.703, -9.09], [-2.247, -4.755, -9.081], [-9.041, -6.486, -8.89], [-4.453, -6.49, -8.891], [-6.755, -11.171, -8.842], [-13.311, -12.582, -8.822], [-9.205, -12.569, -8.785], [-9.031, -7.941, -6.692], [-11.257, -9.526, -6.882], [-4.476, -7.939, -6.69], [-6.753, -9.33, -6.742], [-4.506, -1.607, -6.71], [-6.754, -3.012, -6.702], [-8.997, -1.6, -6.725], [-2.249, -3.07, -6.794], [-9.002, -6.435, -4.5], [-11.252, -11.068, -4.5], [-4.501, -6.435, -4.5], [-6.751, -11.068, -4.5], [-4.501, -0.111, -4.5], [-6.751, -4.744, -4.5], [-9.002, -0.111, -4.5], [-2.25, -4.744, -4.5], [-9.002, -7.905, -2.25], [-11.252, -9.375, -2.25], [-4.501, -7.905, -2.25], [-6.751, -9.375, -2.25], [-4.501, -1.581, -2.25], [-6.751, -3.051, -2.25], [-9.002, -1.581, -2.25], [-2.25, -3.051, -2.25], [-9.002, -6.435, 0.0], [-11.252, -11.068, 0.0], [-4.501, -6.435, 0.0], [-6.751, -11.068, 0.0], [-4.501, -0.111, 0.0], [-6.751, -4.744, 0.0], [-9.002, -0.111, 0.0], [-2.25, -4.744, 0.0], [-9.002, -7.905, 2.25], [-11.252, -9.375, 2.25], [-4.501, -7.905, 2.25], [-6.751, -9.375, 2.25], [-4.501, -1.581, 2.25], [-6.751, -3.051, 2.25], [-9.002, -1.581, 2.25], [-2.25, -3.051, 2.25], [-9.002, -6.435, 4.5], [-11.252, -11.068, 4.5], [-4.501, -6.435, 4.5], [-6.751, -11.068, 4.5], [-4.501, -0.111, 4.5], [-6.751, -4.744, 4.5], [-9.002, -0.111, 4.5], [-2.25, -4.744, 4.5], [-8.999, -7.978, 6.714], [-11.243, -9.426, 6.767], [-4.5, -7.993, 6.668], [-6.758, -9.461, 6.818], [-4.496, -1.545, 6.774], [-6.768, -3.007, 6.735], [-8.998, -1.519, 6.762], [-2.226, -3.004, 6.728], [-4.43, -6.34, 8.714], [-8.977, -12.665, 8.988], [-8.993, -0.048, 9.017], [-6.811, -4.896, 8.844], [-9.086, -6.559, 8.956], [-2.194, -4.721, 8.957], [-11.252, -10.995, 9.105], [-6.721, -10.957, 9.232], [-6.754, -3.193, 11.01], [-8.98, -1.752, 11.06], [-4.555, -1.709, 11.059], [-6.527, -8.956, 11.27], [-4.416, -7.43, 11.159], [-2.274, -3.101, 11.277], [-11.558, -9.258, 11.338], [-9.092, -7.894, 11.343], [-8.874, -10.174, 13.586], [-4.678, -6.298, 13.656], [-8.715, -6.424, 13.68], [-11.941, -11.05, 13.536], [-8.61, -1.299, 13.668], [-4.523, -1.568, 13.726], [-2.185, -4.651, 13.732], [-6.712, -4.091, 13.743], [-6.689, -12.395, 13.778], [-6.433, -8.612, 14.087], [-8.14, -2.823, 15.854], [-8.208, -7.916, 15.927], [-5.208, -2.854, 15.944], [-3.724, -0.243, 15.969], [-5.06, -7.809, 16.008], [-9.678, -5.368, 15.992], [-3.626, -5.314, 15.993], [-0.673, -0.326, 15.981], [-9.633, -10.373, 16.119], [-12.509, -10.382, 16.027], [-11.167, -7.836, 16.546], [-2.148, -2.761, 16.503], [-6.678, -0.333, 16.562], [-6.525, -10.404, 16.654], [-6.675, -5.427, 16.694], [-9.134, -6.78, 18.356], [-4.187, -1.701, 18.326], [-9.096, -1.7, 18.328], [-8.622, -9.305, 18.424], [-4.162, -6.742, 18.383], [-8.667, -4.236, 18.358], [-4.625, -4.228, 18.384], [-9.136, -11.824, 18.409], [-4.598, -9.275, 18.416], [-2.144, -5.078, 18.407], [-6.646, -2.595, 18.403], [-2.147, -0.051, 18.407], [-13.144, -11.813, 18.388], [-6.637, -7.643, 18.464], [-11.124, -10.117, 18.476], [-12.642, -10.426, 20.734], [-8.168, -7.885, 20.746], [-3.639, -5.373, 20.736], [-8.14, -2.853, 20.711], [-3.654, -0.331, 20.71], [-9.622, -10.43, 20.76], [-5.119, -7.87, 20.753], [-9.64, -5.378, 20.717], [-5.125, -2.852, 20.724], [-0.626, -0.339, 20.688], [-6.635, -0.311, 20.692], [-6.633, -10.425, 20.752], [-11.14, -7.906, 20.746], [-6.641, -5.367, 20.732], [-2.128, -2.84, 20.63], [-4.86, -11.433, 22.96], [-9.318, -8.883, 23.043], [-4.829, -6.312, 23.054], [-9.405, -3.79, 23.009], [-4.865, -1.32, 23.002], [-11.153, -10.911, 23.017], [-6.642, -8.316, 23.034], [-2.126, -5.895, 23.033], [-6.625, -3.411, 23.012], [-2.135, -0.881, 22.965], [-8.449, -11.452, 23.006], [-3.966, -8.882, 23.03], [-8.443, -6.31, 23.035], [-3.833, -3.798, 23.015], [-8.394, -1.298, 22.962], [-12.692, -10.476, 25.285], [-8.17, -7.84, 25.331], [-3.591, -5.414, 25.338], [-8.128, -2.772, 25.248], [-3.584, -0.316, 25.26], [-9.673, -10.441, 25.303], [-5.123, -7.93, 25.336], [-9.662, -5.342, 25.336], [-5.086, -2.88, 25.269], [-0.636, -0.279, 25.204], [-6.594, -0.308, 25.281], [-6.686, -10.399, 25.222], [-11.139, -7.934, 25.332], [-6.642, -5.357, 25.385], [-2.105, -2.827, 25.41]]}}, {"contact_face": "(11-20)", "contact_strains_percent": [-2.7, -5.7], "area_angstrom2": 113.9, "formula": "Cd41La16Pd65Se24Te20", "electron_barrier_eV": -0.24, "hole_barrier_eV": 1.34, "interface_energy_J_per_m2": 0.05, "rough_electron_barriers_at_the_semiconductors_upper_and_lower_faces_from_the_field_in_its_middle_eV": [-0.36, -0.13], "k_mesh": [4, 2, 1], "largest_force_eV_per_angstrom": 0.059, "relaxation_settled": true, "thickest_mixed_layer_angstrom": 2.8, "contact_atoms": 81, "contact_atoms_over_3.6_angstrom_from_the_semiconductors": 40, "structure_from_the_learned_potential": {"lattice_angstrom": [[9.002, 0.0, 0.0], [0.0, 12.648, 0.0], [-0.002, -3.308, 36.022]], "species": ["La", "La", "La", "Pd", "Pd", "Pd", "Pd", "Pd", "Pd", "Pd", "Pd", "Pd", "Pd", "Pd", "Pd", "Pd", "Pd", "Pd", "Cd", "Pd", "Pd", "La", "La", "Pd", "Cd", "Cd", "Se", "Pd", "Se", "Se", "Pd", "Se", "La", "Te", "Te", "Cd", "Te", "Cd", "Cd", "Te", "Cd", "Se", "Cd", "Se", "Cd", "Se", "Cd", "Se", "Cd", "Cd", "Te", "Cd", "Te", "Cd", "Te", "Cd", "Te", "Se", "Cd", "Se", "Cd", "Se", "Cd", "Se", "Cd", "Cd", "Te", "Cd", "Te", "Cd", "Te", "Cd", "Te", "Se", "Cd", "Se", "Cd", "Se", "Cd", "Se", "Cd", "Cd", "Te", "Cd", "Te", "Cd", "Te", "Cd", "Te", "Se", "Cd", "Se", "Cd", "Se", "Cd", "Se", "Cd", "Cd", "Cd", "Cd", "Cd", "Te", "Te", "Te", "Te", "La", "Pd", "Pd", "Se", "Se", "Se", "Se", "Cd", "Pd", "Pd", "Pd", "Pd", "Pd", "Pd", "Pd", "La", "La", "La", "Cd", "Pd", "Pd", "Pd", "Pd", "Pd", "Pd", "Pd", "Pd", "Pd", "Pd", "Pd", "Pd", "Pd", "La", "Pd", "La", "Pd", "La", "Pd", "Pd", "Pd", "Pd", "Pd", "Pd", "Pd", "Pd", "Pd", "Pd", "Pd", "Pd", "La", "La", "La", "Pd", "Pd", "Pd", "Pd", "Pd", "Pd", "Pd", "Pd", "Pd"], "cartesian_positions_angstrom": [[6.88, 0.772, -15.393], [6.796, 5.017, -15.481], [6.908, 9.253, -15.187], [3.879, 9.115, -15.514], [3.882, 4.93, -14.564], [2.41, 11.35, -15.032], [0.707, 4.934, -14.703], [0.983, 9.17, -15.518], [0.633, 0.734, -14.429], [4.015, 0.781, -14.76], [2.34, 7.022, -14.915], [2.329, 2.815, -14.32], [8.808, 7.407, -13.76], [4.844, 10.908, -13.752], [5.374, 2.895, -13.771], [9.296, 10.762, -13.477], [4.921, 7.303, -13.669], [8.201, 2.998, -13.527], [2.717, 9.111, -13.09], [5.548, 0.615, -12.404], [6.942, 5.565, -12.629], [2.528, 0.082, -12.308], [1.614, 5.701, -12.151], [7.043, 10.865, -12.125], [6.913, 8.19, -11.893], [8.192, 0.794, -11.989], [4.536, 5.75, -11.61], [1.31, 2.677, -11.743], [4.784, 11.098, -11.12], [0.301, 11.171, -10.857], [0.652, 8.719, -11.486], [8.304, 4.316, -10.861], [5.526, 3.091, -11.004], [2.521, 1.927, -9.392], [1.902, 7.811, -9.278], [4.632, 12.512, -8.828], [6.669, 8.049, -9.033], [0.442, 12.698, -8.635], [8.661, 6.107, -8.799], [6.974, 1.405, -8.75], [4.377, 6.504, -8.944], [9.076, 11.008, -6.663], [6.729, 9.655, -6.737], [9.014, 4.65, -6.643], [6.712, 3.31, -6.697], [4.383, 10.984, -6.707], [2.192, 9.383, -6.893], [4.494, 4.806, -6.835], [2.308, 3.258, -6.773], [9.002, 12.537, -4.5], [6.751, 7.905, -4.5], [9.002, 6.213, -4.5], [6.751, 1.58, -4.5], [4.501, 12.537, -4.5], [2.25, 7.905, -4.5], [4.501, 6.213, -4.5], [2.25, 1.58, -4.5], [9.002, 11.068, -2.25], [6.751, 9.598, -2.25], [9.002, 4.744, -2.25], [6.751, 3.273, -2.25], [4.501, 11.068, -2.25], [2.25, 9.598, -2.25], [4.501, 4.744, -2.25], [2.25, 3.273, -2.25], [9.002, 12.537, 0.0], [6.751, 7.905, 0.0], [9.002, 6.213, 0.0], [6.751, 1.58, 0.0], [4.501, 12.537, 0.0], [2.25, 7.905, 0.0], [4.501, 6.213, 0.0], [2.25, 1.58, 0.0], [9.002, 11.068, 2.25], [6.751, 9.598, 2.25], [9.002, 4.744, 2.25], [6.751, 3.273, 2.25], [4.501, 11.068, 2.25], [2.25, 9.598, 2.25], [4.501, 4.744, 2.25], [2.25, 3.273, 2.25], [9.002, 12.537, 4.5], [6.751, 7.905, 4.5], [9.002, 6.213, 4.5], [6.751, 1.58, 4.5], [4.501, 12.537, 4.5], [2.25, 7.905, 4.5], [4.501, 6.213, 4.5], [2.25, 1.58, 4.5], [8.956, 10.97, 6.817], [6.75, 9.329, 6.815], [8.974, 4.851, 6.796], [6.771, 3.29, 6.761], [4.522, 10.898, 6.666], [2.226, 9.438, 6.898], [4.544, 4.824, 6.762], [2.242, 3.464, 6.598], [0.196, 0.426, 8.409], [4.312, 0.29, 8.267], [4.438, 5.977, 9.142], [0.167, 5.958, 9.218], [2.312, 1.996, 8.951], [6.72, 1.609, 9.041], [6.795, 7.849, 9.244], [2.323, 8.191, 9.518], [6.893, 10.976, 9.946], [0.079, 8.072, 10.965], [4.588, 8.04, 10.965], [4.233, 4.044, 11.051], [0.452, 3.996, 11.078], [4.16, 11.905, 10.872], [0.362, 12.148, 11.143], [6.924, 3.503, 12.004], [5.146, 1.586, 11.616], [8.793, 1.574, 12.61], [8.359, 5.827, 12.426], [5.382, 5.762, 12.437], [6.837, 8.01, 12.543], [6.862, 12.466, 12.438], [8.3, 10.24, 12.508], [2.166, 10.003, 12.513], [2.33, 6.006, 12.541], [2.519, 1.731, 12.508], [5.347, 10.26, 12.704], [0.145, 8.062, 13.843], [4.489, 7.982, 13.749], [4.99, 12.464, 14.276], [8.583, 12.146, 14.474], [4.952, 3.446, 13.947], [8.625, 3.721, 14.162], [2.312, 3.802, 14.799], [3.895, 10.133, 15.212], [2.309, 12.196, 14.529], [0.968, 10.094, 15.429], [0.759, 5.873, 15.184], [2.394, 7.918, 15.336], [3.99, 5.785, 15.061], [6.845, 5.889, 15.334], [0.861, 1.651, 15.35], [6.813, 1.682, 15.396], [3.599, 1.672, 15.516], [6.909, 9.999, 15.509], [4.392, 3.827, 16.761], [4.699, 7.92, 16.6], [3.804, 12.133, 16.936], [0.368, 3.807, 16.818], [0.153, 7.932, 16.75], [0.95, 12.206, 17.025], [8.371, 5.87, 18.234], [8.508, 10.198, 17.972], [8.481, 1.527, 17.93], [5.402, 5.851, 18.197], [5.207, 10.177, 17.955], [5.227, 1.532, 17.843], [2.401, 5.866, 17.874], [2.339, 9.99, 18.529], [2.36, 1.715, 18.614], [6.871, 3.666, 17.902], [6.884, 8.075, 18.092], [6.842, 12.18, 18.295], [0.049, 3.591, 19.545], [0.026, 8.173, 19.697], [0.225, 12.136, 19.769], [4.671, 3.526, 19.553], [4.659, 8.107, 19.522], [4.363, 12.262, 19.638]]}, "structure_relaxed_in_r2scan": {"lattice_angstrom": [[9.002, 0.0, 0.0], [0.0, 12.648, 0.0], [-0.038, -3.261, 36.079]], "species": ["La", "La", "La", "Pd", "Pd", "Pd", "Pd", "Pd", "Pd", "Pd", "Pd", "Pd", "Pd", "Pd", "Pd", "Pd", "Pd", "Pd", "Cd", "Pd", "Pd", "La", "La", "Pd", "Cd", "Cd", "Se", "Pd", "Se", "Se", "Pd", "Se", "La", "Te", "Te", "Cd", "Te", "Cd", "Cd", "Te", "Cd", "Se", "Cd", "Se", "Cd", "Se", "Cd", "Se", "Cd", "Cd", "Te", "Cd", "Te", "Cd", "Te", "Cd", "Te", "Se", "Cd", "Se", "Cd", "Se", "Cd", "Se", "Cd", "Cd", "Te", "Cd", "Te", "Cd", "Te", "Cd", "Te", "Se", "Cd", "Se", "Cd", "Se", "Cd", "Se", "Cd", "Cd", "Te", "Cd", "Te", "Cd", "Te", "Cd", "Te", "Se", "Cd", "Se", "Cd", "Se", "Cd", "Se", "Cd", "Cd", "Cd", "Cd", "Cd", "Te", "Te", "Te", "Te", "La", "Pd", "Pd", "Se", "Se", "Se", "Se", "Cd", "Pd", "Pd", "Pd", "Pd", "Pd", "Pd", "Pd", "La", "La", "La", "Cd", "Pd", "Pd", "Pd", "Pd", "Pd", "Pd", "Pd", "Pd", "Pd", "Pd", "Pd", "Pd", "Pd", "La", "Pd", "La", "Pd", "La", "Pd", "Pd", "Pd", "Pd", "Pd", "Pd", "Pd", "Pd", "Pd", "Pd", "Pd", "Pd", "La", "La", "La", "Pd", "Pd", "Pd", "Pd", "Pd", "Pd", "Pd", "Pd", "Pd"], "cartesian_positions_angstrom": [[6.884, 0.741, -15.38], [6.85, 5.004, -15.389], [6.948, 9.25, -15.199], [3.962, 9.103, -15.433], [3.856, 4.853, -14.852], [2.432, 11.316, -15.008], [0.831, 4.883, -14.88], [0.994, 9.143, -15.433], [0.636, 0.697, -14.487], [4.042, 0.74, -14.846], [2.394, 7.016, -14.9], [2.352, 2.752, -14.358], [8.823, 7.296, -13.77], [4.911, 10.973, -13.804], [5.318, 2.905, -13.795], [9.295, 10.781, -13.455], [4.905, 7.144, -13.674], [8.291, 3.036, -13.563], [2.738, 9.102, -13.068], [5.533, 0.623, -12.424], [6.934, 5.554, -12.59], [2.534, 0.048, -12.353], [1.641, 5.613, -12.28], [7.025, 10.893, -12.06], [6.892, 8.194, -11.949], [8.181, 0.8, -12.082], [4.515, 5.762, -11.51], [1.346, 2.601, -11.727], [4.708, 11.004, -11.131], [0.311, 11.198, -10.867], [0.624, 8.71, -11.506], [8.323, 4.299, -10.858], [5.539, 3.088, -11.027], [2.508, 1.914, -9.363], [1.883, 7.854, -9.292], [4.616, 12.467, -8.897], [6.677, 8.055, -9.013], [0.383, 12.713, -8.66], [8.675, 6.105, -8.842], [6.917, 1.406, -8.708], [4.357, 6.542, -8.914], [9.057, 11.022, -6.651], [6.718, 9.679, -6.741], [9.004, 4.659, -6.642], [6.69, 3.337, -6.697], [4.373, 10.995, -6.698], [2.177, 9.409, -6.903], [4.471, 4.82, -6.806], [2.289, 3.267, -6.785], [9.002, 12.537, -4.5], [6.751, 7.905, -4.5], [9.002, 6.213, -4.5], [6.751, 1.58, -4.5], [4.501, 12.537, -4.5], [2.25, 7.905, -4.5], [4.501, 6.213, -4.5], [2.25, 1.58, -4.5], [9.002, 11.068, -2.25], [6.751, 9.598, -2.25], [9.002, 4.744, -2.25], [6.751, 3.273, -2.25], [4.501, 11.068, -2.25], [2.25, 9.598, -2.25], [4.501, 4.744, -2.25], [2.25, 3.273, -2.25], [9.002, 12.537, 0.0], [6.751, 7.905, 0.0], [9.002, 6.213, 0.0], [6.751, 1.58, 0.0], [4.501, 12.537, 0.0], [2.25, 7.905, 0.0], [4.501, 6.213, 0.0], [2.25, 1.58, 0.0], [9.002, 11.068, 2.25], [6.751, 9.598, 2.25], [9.002, 4.744, 2.25], [6.751, 3.273, 2.25], [4.501, 11.068, 2.25], [2.25, 9.598, 2.25], [4.501, 4.744, 2.25], [2.25, 3.273, 2.25], [9.002, 12.537, 4.5], [6.751, 7.905, 4.5], [9.002, 6.213, 4.5], [6.751, 1.58, 4.5], [4.501, 12.537, 4.5], [2.25, 7.905, 4.5], [4.501, 6.213, 4.5], [2.25, 1.58, 4.5], [8.952, 10.978, 6.77], [6.739, 9.339, 6.819], [8.966, 4.852, 6.78], [6.766, 3.288, 6.776], [4.511, 10.908, 6.643], [2.215, 9.457, 6.907], [4.544, 4.824, 6.745], [2.239, 3.478, 6.603], [0.192, 0.385, 8.433], [4.322, 0.276, 8.299], [4.416, 6.008, 9.146], [0.14, 5.989, 9.222], [2.302, 1.984, 8.926], [6.716, 1.614, 9.046], [6.779, 7.818, 9.203], [2.331, 8.164, 9.481], [6.893, 10.935, 9.954], [0.192, 8.016, 11.054], [4.564, 8.06, 10.988], [4.2, 4.032, 11.006], [0.41, 3.986, 11.069], [4.146, 11.914, 10.879], [0.384, 12.127, 11.136], [6.879, 3.513, 12.105], [5.129, 1.564, 11.722], [8.792, 1.619, 12.539], [8.313, 5.824, 12.395], [5.344, 5.776, 12.39], [6.832, 7.962, 12.676], [6.898, 12.421, 12.366], [8.279, 10.154, 12.483], [2.164, 10.022, 12.573], [2.307, 5.975, 12.583], [2.511, 1.756, 12.565], [5.373, 10.205, 12.708], [0.165, 8.017, 13.899], [4.434, 7.945, 13.754], [4.9, 12.492, 14.065], [8.685, 12.155, 14.312], [4.901, 3.511, 13.962], [8.676, 3.75, 14.148], [2.315, 3.796, 14.9], [3.958, 10.128, 15.189], [2.335, 12.195, 14.839], [0.936, 10.086, 15.46], [0.791, 5.866, 15.302], [2.401, 7.943, 15.432], [3.97, 5.791, 15.146], [6.863, 5.874, 15.33], [0.847, 1.659, 15.358], [6.826, 1.619, 15.459], [3.685, 1.688, 15.52], [6.961, 10.013, 15.52], [4.433, 3.816, 16.799], [4.754, 7.924, 16.592], [4.308, 12.172, 16.807], [0.327, 3.773, 16.848], [0.138, 7.944, 16.8], [0.526, 12.21, 16.97], [8.412, 5.875, 18.27], [8.453, 10.129, 18.107], [8.42, 1.597, 18.12], [5.371, 5.865, 18.232], [5.289, 10.113, 18.014], [5.297, 1.609, 18.028], [2.409, 5.888, 17.954], [2.366, 10.095, 18.388], [2.357, 1.667, 18.421], [6.878, 3.728, 18.0], [6.88, 8.017, 18.186], [6.857, 12.183, 18.188], [0.125, 3.659, 19.585], [0.061, 8.147, 19.738], [0.203, 12.115, 19.784], [4.626, 3.61, 19.588], [4.536, 8.105, 19.488], [4.393, 12.199, 19.585]]}}], "notes_on_the_results": {"notes": ["at electron barriers under 0.14 eV the Fermi level is inside r²SCAN's own conduction band, whose electrons may hold the barrier up", "in all of its cells the two crystals have mixed, so the interface isn't abrupt: the barrier there is that of the mixed layer found, and not of the contact's own crystal and face, and the interface energy includes the heat of that reaction, as far as this thin cell and short search let it go", "the search could add or remove atoms at the chemical potentials given, as if from a reservoir, and the interface energy includes what that gained; had the two crystals been their only source, with pure elements left over or the alloy's proportions shifted, the same cells would give 0.56 J/m², or less if those elements reacted in turn"]}, "run_times": ["structure search with the learned potential PET-MAD, 2 runs (166 to 212 atoms): 1,451 to 1,458 s each on 16 vCPUs (AMD EPYC).", "r²SCAN relaxation in our DFT code, 2 runs (166 to 212 atoms): 237 to 531 s each on 60 vCPUs (AMD EPYC).", "r²SCAN single point in our DFT code (212 atoms): 1,307 s on 60 vCPUs (Intel Xeon).", "r²SCAN single point in our DFT code (166 atoms): 177 s on 60 vCPUs (Intel Xeon)."]}